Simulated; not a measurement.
{"formula": "Sc2MnAl3", "space_group": "R-3m", "property": "relaxed structure and formation energy", "method": {"name": "r²SCAN", "program": "dft", "known_error": "On magnetic metals in our tests, it missed measured formation enthalpies by 0.08 eV per atom and volumes by 2% on average. Its competing phases and elements may have used one too. Put on one zero, their energies agreed within 0.13 meV per atom in nine of ten, but about one magnetic run in fifty ended in another state."}, "notes": ["A learned potential took the relaxation's first steps, and DFT finished it. No distortion of lower symmetry was looked for, except any that an order of spins or orbitals brings, so the crystal may be unstable against one.", "The hull is built from a list of measured and predicted phases of these elements, in the same method. Most of those were relaxed by a learned potential and then loosely by DFT, which in a few left the potential's cell as it was.", "In our tests the cohesive energies of 22 transition metals missed by 0.4 eV per atom on average, and a compound carries its elements' errors in proportion.", "The states at the Fermi level are averaged over about 0.1 eV.", "The formation energy is relative to hcp Sc (ferromagnetic in r²SCAN, unlike the real metal; the moments lower that metal by about 40 meV per Sc atom), antiferromagnetic δ-Mn (lower in r²SCAN than its usual form) and fcc Al.", "r²SCAN can give a metal moments that are too large, or that the real one lacks, and can choose the wrong order."], "caution": "Some of these results are doubtful; see the notes after them.", "structure": {"cell": {"a": 5.365, "c": 12.798}, "sites": [["Sc", "6c", 0, 0, 0.3733], ["Mn", "3a", 0, 0, 0], ["Al", "9d", 0.5, 0, 0.5]], "relaxed_in": "r²SCAN", "before_relaxation": {"source": "a calculated one, made by putting other elements into a structure from the Materials Project or the Crystallography Open Database and relaxing it with the learned potential PET-OMat", "space_group": "R-3m", "cell": {"a": 5.342, "c": 12.655}, "sites": [["Sc", "6c", 0, 0, 0.3723], ["Mn", "3a", 0, 0, 0], ["Al", "9d", 0.5, 0, 0.5]]}}, "values": {"formation_energy_eV_per_atom": -0.503, "energy_above_hull_meV_per_atom": 0, "cohesive_energy_eV_per_atom": 4.18, "band_gap_eV": 0.0, "states_at_fermi_level_per_eV_per_atom": 0.58, "unenhanced_sommerfeld_coefficient_mJ_per_K2_per_mol_of_atoms": 1.36, "density_g_per_cm3": 3.53, "volume_Å3_per_atom": 17.72, "magnetic_order": "antiferromagnetic", "kind_of_order_is_decided_in_this_method": false, "net_moment_μB_per_formula_unit": 0.0, "dimensions_of_bonding": 3, "is_polar": false, "nearest_neighbours_Å": {"Mn–Al": 2.64, "Sc–Al": 3.06}, "neighbours": {"Sc": "9 Al (3 at 3.06 and 6 at 3.13 Å), 3 Mn at 3.14 Å and 4 Sc (1 at 3.24 and 3 at 3.26 Å)", "Mn": "6 Al at 2.64 Å and 6 Sc at 3.14 Å [icosahedron]", "Al": "2 Mn at 2.64 Å, 4 Al at 2.68 Å and 6 Sc (2 at 3.06 and 4 at 3.13 Å) [icosahedron]"}, "lowest_mixture_of_other_formulas": [{"formula": "Sc6Mn5Al7", "space_group": "P6_3/mcm", "share_of_atoms": 0.6, "formation_energy_eV_per_atom": -0.44, "structure_is_by_analogy": true}, {"formula": "ScAl2", "space_group": "Fd-3m", "share_of_atoms": 0.4, "formation_energy_eV_per_atom": -0.53, "structure_is_from": "the Materials Project"}], "energy_above_that_mixture_meV_per_atom": -27}, "notes_on_the_results": {"notes": ["Another structure of this formula, one built by analogy with a form of Sc₂RuAl₃, in space group P6_3/mmc, lies 5 meV per atom above the crystal, which counts as a tie, and has nearly the same volume.", "The relaxed crystal is itself among the listed phases, one from Alexandria.", "The magnetic order is undecided, since the lowest states are too close to rank with confidence.", "In its magnetic order, a distortion strains the crystal by up to 0.2% and shifts atoms by up to 0.02 Å, which is averaged out in the structure that is given."]}, "run_times": {"relaxation_and_ground_state": ["r²SCAN single point, 10 runs (spin-polarised): from 4 s (6 atoms, 8×8×8 k-mesh, light settings) to 1.9 min (24 atoms, 256 k-points) on 4 vCPUs, summing to 4.2 min.", "r²SCAN single point, 2 runs (spin-polarised, light settings): 11 s (12 atoms, 216 k-points) and 15 s (24 atoms, 128 k-points) on 16 vCPUs (AMD EPYC).", "r²SCAN relaxation, 2 runs (spin-polarised, 5 steps): 16 s (6 atoms, 7×7×7 k-mesh) and 23 s (12 atoms, 192 k-points) on 4 vCPUs.", "r²SCAN relaxation (24 atoms, 98 k-points, spin-polarised, 5 steps): 4 s on one H100 GPU.", "r²SCAN single point with band energies (24 atoms, 256 k-points, bands at 182 k-points, spin-polarised): 74 s on 16 vCPUs (AMD EPYC).", "Together these used 46 vCPU-minutes and 4 s of an H100."]}}